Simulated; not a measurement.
{"material": "amorphous As₂₂Te₆₆Se₁₂", "family": "selector and phase-change alloys", "design": {"base": "Te", "second": "As", "second_percent": 22, "third": "Se", "third_percent": 12, "fourth": null, "fourth_percent": 0}, "nominal_atomic_percent": {"As": 22.0, "Se": 12.0, "Te": 66.0}, "method": "One cell of this glass, which learned potentials quenched from the melt and DFT then relaxed. One cell's values scatter about the glass's. The melts were cooled under a load, which was chosen to bring six trial glasses near their measured densities. So fast a quench leaves more disorder than a real glass has, and the composition may really crystallise or unmix. VASP then calculated the cells in r²SCAN+rVV10 at one k-point, without spin. A learned potential proposes how the ions follow a strain or a field, and directions in which it slides are pinned. That can leave one cell's modulus a fifth too high. The moduli are Voigt's averages, an upper bound. Neighbours are counted within 0.4 Å of the sum of their covalent radii but not across four-membered rings, and their means are over the atoms. The mean bond length averages each kind of bond's median. The formation energy is from the elements' crystals and molecules, with no correction. The electrons' responses are plain r²SCAN's. The spectrum is of independent electrons on a finer mesh, with the empty bands raised by HSE06's shift. Tauc's line is fitted where α is 100,000 to 400,000 per cm. The index is at 1550 nm, from that spectrum alone. The index leaves out the defects' absorption, below the Tauc gap or under 0.25 eV in r²SCAN. A nearly gapless cell's index can be a fifth from the others'.", "check_against_measurements": {"summary": "Against measurements on chalcogenide films and glasses, this method's mean error, and its root-mean-square error in a change, were: density 3% low and 4% (32 cases, and 1 with no value); Young's modulus 14% low and 20% (32 cases); index 7% high and 11% (18 cases); dielectric constant κ 4% high and 24% (8 cases, and 2 with no value); Tauc gap 22% low and 29% (27 cases). Over amorphous materials of all sorts, they were 1% high and 2% for 50 bond lengths, and 1% high and 13% for 53 coordination numbers. Between like materials the Tauc gap did no better than predicting no change. There were too few cases to judge dielectric constant κ. No formation energy or thermal conductivity was compared.", "properties": {"density": {"bar": "met", "least_change_taken_as_resolved": "10%"}, "Young's modulus": {"bar": "missed, with an error in a change of 20%, against a bar of 13% and 44% for predicting no change", "least_change_taken_as_resolved": "22%"}, "refractive index": {"bar": "missed, with an error in a change of 11%, against a bar of 3.5% and 22% for predicting no change", "least_change_taken_as_resolved": "13%"}, "mean bond length": {"bar": "missed, with an error in a change of 2.7% among films, against a bar of 2% and 22% for predicting no change", "least_change_taken_as_resolved": "4%"}, "mean coordination number": {"bar": "missed, with an error in a change of 13% (15% among films), against a bar of 10% and 69% for predicting no change", "least_change_taken_as_resolved": "17%"}}, "failed": {"Tauc gap, between like materials": "an error in a change of 29%, against a bar of 9% and 24% for predicting no change"}}, "atoms_in_the_cell": {"As": 22, "Se": 12, "Te": 66}, "density_g_per_cm3": 5.507, "youngs_modulus_gpa": 21.171, "mean_coordination": 2.46, "mean_bond_length_angstrom": 2.707, "formation_energy_ev_per_atom": 0.097, "refractive_index": 4.93, "tauc_gap_ev": 0.474, "bulk_modulus_gpa": 15.331, "shear_modulus_gpa": 8.336, "hse06_gap_between_levels_at_gamma_ev": 0.66, "failures": ["It gave no response to a field. The electrons didn't reach self-consistency."], "structure_from_the_learned_potential": {"cubic_cell_side_angstrom": 14.824, "positions_angstrom": {"As": [[12.483, 3.93, 4.424], [2.536, 13.739, 8.847], [8.512, 12.934, 13.145], [9.863, 9.658, 13.135], [12.083, 1.807, 10.833], [1.743, 0.018, 2.563], [3.614, 9.781, 6.091], [10.128, 5.496, 11.581], [1.839, 1.974, 12.114], [11.605, 5.47, 1.403], [0.361, 0.016, 11.552], [14.564, 12.155, 9.052], [10.284, 7.56, 1.065], [13.229, 10.225, 8.125], [3.065, 0.643, 13.816], [10.121, 9.941, 5.681], [12.35, 6.589, 12.176], [7.628, 3.922, 5.537], [11.342, 4.699, 9.514], [5.567, 2.112, 0.989], [0.063, 5.287, 6.701], [3.998, 3.3, 2.558]], "Se": [[14.048, 1.455, 9.154], [5.278, 4.771, 3.89], [10.089, 11.667, 14.416], [8.963, 0.18, 14.256], [1.565, 12.087, 7.451], [11.765, 11.573, 6.791], [13.365, 3.446, 6.601], [10.663, 14.776, 10.415], [11.758, 8.767, 14.343], [14.257, 11.048, 12.569], [1.725, 1.689, 0.861], [13.395, 1.104, 12.757]], "Te": [[12.602, 12.866, 4.053], [10.557, 10.494, 3.19], [12.469, 12.63, 11.47], [4.052, 7.771, 4.284], [8.595, 12.237, 8.424], [11.861, 7.131, 5.201], [8.284, 11.903, 5.716], [6.831, 10.036, 11.731], [7.559, 8.05, 4.942], [3.785, 0.959, 4.031], [6.245, 12.11, 14.277], [7.889, 3.051, 1.778], [5.954, 9.331, 7.08], [7.495, 0.31, 5.507], [4.917, 3.704, 13.807], [4.376, 5.253, 7.547], [2.952, 5.092, 0.423], [5.848, 2.294, 6.587], [4.327, 12.753, 5.079], [13.173, 7.222, 2.622], [11.119, 7.078, 8.336], [6.395, 6.011, 11.308], [14.591, 10.682, 1.831], [7.503, 9.932, 2.771], [14.349, 2.991, 2.77], [9.585, 6.068, 3.872], [12.184, 1.533, 1.532], [4.863, 13.84, 7.572], [8.383, 6.716, 14.27], [1.757, 9.853, 0.064], [8.972, 8.138, 9.788], [13.097, 4.909, 14.059], [1.681, 4.087, 8.448], [0.192, 7.616, 14.226], [9.865, 3.067, 6.845], [7.228, 5.911, 7.229], [10.343, 3.274, 13.054], [1.63, 4.578, 4.647], [0.94, 10.166, 10.692], [2.201, 6.405, 12.799], [4.211, 6.98, 9.867], [5.98, 11.739, 9.579], [1.885, 8.072, 7.399], [4.463, 8.567, 12.505], [7.007, 5.694, 1.769], [10.816, 1.908, 4.352], [14.682, 9.375, 6.044], [1.273, 13.473, 13.683], [3.804, 1.823, 10.382], [7.79, 2.318, 12.192], [1.65, 11.488, 3.82], [13.779, 5.037, 10.49], [5.065, 14.531, 11.704], [13.292, 13.759, 1.484], [6.367, 13.519, 1.973], [1.394, 7.177, 3.344], [3.206, 12.231, 11.065], [9.08, 0.4, 7.875], [10.831, 10.34, 10.756], [7.406, 3.828, 9.884], [2.263, 2.04, 6.42], [14.372, 14.798, 5.375], [9.004, 14.346, 1.908], [3.158, 12.667, 1.771], [4.856, 9.047, 1.974], [12.994, 14.399, 7.756]]}}, "structure_relaxed_by_dft": {"cubic_cell_side_angstrom": 14.921, "positions_angstrom": {"As": [[12.689, 4.075, 4.432], [2.515, 13.727, 8.932], [8.619, 13.173, 13.464], [9.806, 9.829, 13.453], [12.214, 1.792, 10.717], [1.626, 0.168, 2.443], [3.536, 9.982, 6.381], [10.358, 5.432, 11.514], [2.025, 1.8, 12.057], [11.993, 5.663, 1.629], [0.39, 14.875, 11.412], [14.599, 12.233, 9.098], [10.411, 7.555, 1.141], [13.214, 10.354, 8.21], [2.955, 0.411, 13.92], [10.249, 10.085, 5.645], [12.493, 6.534, 12.299], [7.539, 4.011, 5.588], [11.582, 4.744, 9.404], [5.325, 2.244, 0.908], [0.088, 5.259, 7.018], [3.833, 3.471, 2.573]], "Se": [[14.288, 1.441, 9.055], [5.171, 4.913, 3.841], [10.326, 11.882, 14.546], [9.166, 0.282, 14.598], [1.451, 12.232, 7.415], [11.954, 11.777, 6.718], [13.423, 3.436, 6.655], [10.862, 14.807, 10.243], [11.759, 8.801, 14.468], [14.337, 10.69, 12.561], [1.676, 1.745, 0.639], [13.491, 0.983, 12.636]], "Te": [[12.773, 12.759, 3.911], [11.011, 10.451, 3.146], [12.6, 12.307, 11.549], [4.328, 8.123, 4.477], [8.68, 12.457, 8.263], [11.883, 7.183, 5.797], [8.322, 11.965, 5.599], [6.733, 10.184, 11.919], [8.04, 8.399, 4.66], [3.665, 1.153, 4.056], [6.524, 12.299, 14.916], [7.656, 3.102, 1.711], [5.686, 9.403, 7.805], [7.48, 0.423, 5.449], [4.664, 3.834, 13.829], [4.367, 5.093, 7.486], [2.597, 5.314, 0.182], [5.819, 2.337, 6.702], [4.575, 12.472, 5.214], [13.453, 7.536, 2.789], [10.98, 7.149, 8.497], [6.433, 6.135, 11.314], [14.838, 10.902, 1.935], [7.833, 9.983, 2.376], [14.43, 2.998, 2.723], [9.742, 6.175, 4.263], [12.383, 1.52, 1.437], [4.839, 13.926, 7.528], [8.722, 6.46, 14.405], [1.85, 9.845, 0.203], [8.259, 8.409, 10.362], [13.248, 4.972, 14.285], [1.769, 3.868, 8.533], [0.195, 7.554, 14.848], [9.884, 3.218, 6.75], [7.139, 6.053, 7.222], [10.494, 3.146, 12.862], [1.494, 4.801, 4.792], [0.894, 9.926, 10.539], [1.982, 6.672, 12.751], [4.028, 6.436, 9.947], [5.871, 11.757, 9.434], [1.816, 8.131, 7.699], [4.33, 8.524, 12.527], [6.997, 5.773, 1.681], [10.847, 2.194, 4.205], [14.711, 9.364, 6.268], [1.191, 13.445, 13.55], [4.103, 1.478, 10.453], [7.93, 2.379, 12.023], [1.884, 11.837, 3.782], [13.933, 5.039, 10.609], [5.264, 14.202, 11.654], [13.517, 13.805, 1.389], [6.651, 13.969, 2.259], [1.389, 7.307, 3.661], [3.178, 11.951, 10.927], [9.187, 0.486, 7.776], [10.781, 10.221, 10.987], [7.62, 4.045, 9.778], [1.793, 1.611, 6.233], [14.303, 0.168, 5.351], [9.364, 14.354, 2.112], [3.206, 13.082, 1.663], [4.955, 9.348, 2.115], [13.082, 14.431, 7.831]]}}, "run_times": ["melt and quench on a learned NEP in LAMMPS, and an anneal on PET-MAD-S 1.6, 6 runs (100 atoms): 614 to 1,063 s each on 4 vCPUs (AMD EPYC, Intel Xeon).", "r²SCAN+rVV10 relaxation in VASP, 6 runs (100 atoms): 1,153 to 2,859 s each on 16 vCPUs (AMD EPYC, Intel Xeon).", "r²SCAN response to a field in VASP, with no result, 3 runs: 90 to 26,843 s each on 16 vCPUs (AMD EPYC).", "r²SCAN+rVV10 elastic constants in VASP, 6 runs (100 atoms): 950 to 1,556 s each on 16 vCPUs (Intel Xeon).", "HSE06 levels in VASP, 4 runs (100 atoms): 170 to 393 s each on 16 vCPUs (AMD EPYC, Intel Xeon).", "r²SCAN optical spectrum in VASP, 4 runs (100 atoms): 504 to 924 s each on 16 vCPUs (AMD EPYC, Intel Xeon).", "r²SCAN response to a field in VASP (100 atoms): 2,109 s on 16 vCPUs (Intel Xeon).", "r²SCAN+rVV10 force constants in VASP (100 atoms): 930 s on 16 vCPUs (AMD EPYC)."]}